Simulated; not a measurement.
{"title": "Sb dissolved in ScAl", "series": ["Guests in ScAl, on the Al site", "Guests in ScAl, on the Sc site", "Sb in intermetallic compounds, on a host atom's site"], "method": "Plane-wave PAW DFT in our DFT code, in a neutral periodic cell of the ideal crystal, of fixed size, at 0 K, with no zero-point energy or spin–orbit coupling. The learned potential PET-OMat-S 1.0 proposed starting structures, and gives none of the values. r²SCAN relaxed them with quicker settings: a 2×2×2 k-mesh, a smearing of 0.2 eV, coarser grids, larger cores for a host's late metals, and plane waves that fade out around 390 eV. r²SCAN's energies are single points at those structures, on a 5×5×5 mesh (interpolated from a coarser one) with that cutoff at 390 eV and a search for lower electronic and magnetic states, and are extrapolated from a smearing of 0.1 eV to none. PBEsol, RPBE and optB86b-vdW gave single points on the coarse mesh, with spin only where r²SCAN has moments and with those structures stretched to each one's own lattice, and take r²SCAN's correction for the mesh.", "definitions": "A solution energy is that of putting one guest atom in the crystal, and is positive where that costs energy. The guest comes from rhombohedral Sb. A removed host atom goes to a reservoir at either of two limits. Each is where the host meets that pure element (hexagonal close-packed Sc; face-centred cubic Al) or, if that comes first, where the other element's vacancies cost nothing. Each method has its own limits, which are named as in r²SCAN. These are outer bounds, which ignore antisites, the host's other compounds and any that the guest would form. A relaxation volume is by how much the defect would swell a free crystal, from the cell's pressure. The strain energy is roughly what that swelling would take off the solution energy, and hasn't been taken off. A route's highest saddle includes the making of any vacancy, and so is its activation energy in equilibrium, along its easiest direction. Routes and sites that aren't listed aren't compared, and may be lower.", "known_errors": "These solution energies haven't been checked against measurements. In compounds, activation energies were on average 51% off the measured ones, and 9 of 10 were too high. That misses our mark for the values. In tests, a final mesh 1.6 times as dense moved 9 solution energies by 0.03 eV on average (0.9% of their size, and 0.06 eV at most). Cells of twice the size moved 15 solution energies by 0.05 eV on average (1.4% of their size, and 0.19 eV at most). VASP in our DFT code's place moved 9 solution energies by 0.01 eV on average (0.3% of their size, and 0.03 eV at most).", "doubts": ["Some of these results are doubtful; see the notes after them."], "host": {"name": "ScAl", "structure": "CsCl type", "space_group": "Pm-3m (221)", "r²SCAN lattice constants, Å": [3.371, 3.371, 3.371], "r²SCAN bulk modulus, GPa": 81, "supercell": "108 sites, at least 14.3 Å from their images", "formation energy, eV per atom": {"r²SCAN": -0.49, "PBEsol": -0.47, "RPBE": -0.43, "optB86b-vdW": -0.48}, "r²SCAN mean Bader charges, e": {"Sc": 1.28, "Al": -1.28}, "r²SCAN chemical potentials, in eV from the pure elements'": {"Sc-rich": {"Sc": 0.0, "Al": -0.98}, "Al-rich": {"Sc": -0.98, "Al": 0.0}}}, "sites": {"on the Sc site": {"solution energy, eV": {"against pure Sc": {"r²SCAN": 2.03, "PBEsol": 1.73, "RPBE": 1.77, "optB86b-vdW": 1.82}, "Sc-rich": {"r²SCAN": 2.03, "PBEsol": 1.73, "RPBE": 1.77, "optB86b-vdW": 1.82}, "Al-rich": {"r²SCAN": 1.05, "PBEsol": 0.79, "RPBE": 0.9, "optB86b-vdW": 0.86}}, "agreement": "r²SCAN, PBEsol, RPBE and optB86b-vdW put its value against pure Sc from 1.73 to 2.03 eV, a spread of 15% of r²SCAN's value.", "in r²SCAN": {"guest's nearest atoms' distances, Å": {"Al": [3.04, 3.04, 3.05, 3.05, 3.05, 3.05, 3.05, 3.05], "Sc": [3.1, 3.1, 3.25, 3.25, 3.27, 3.27]}, "guest's Bader charge, e": -1.21, "guest's Bader volume, Å³": 29.5, "guest's moment, μB": 0.0, "relaxation volume, Å³": 5.0, "those distances in the perfect crystal, Å": {"Al": [2.92, 2.92, 2.92, 2.92, 2.92, 2.92, 2.92, 2.92], "Sc": [3.37, 3.37, 3.37, 3.37, 3.37, 3.37]}, "guest's distance from the site, Å": 0.0, "largest move of a host atom, Å": 0.27, "strain energy of the fixed cell, eV": 0.0, "atoms around the guest (x y z from it, Å)": "Al -1.78 1.78 1.70; Al -1.78 1.78 -1.71; Al -1.79 -1.78 -1.71; Al -1.79 -1.78 1.71; Al 1.78 1.79 1.71; Al 1.78 1.79 -1.71; Al 1.78 -1.78 -1.72; Al 1.78 -1.78 1.72; Sc 0.00 0.00 3.10; Sc 0.00 0.00 -3.10; Sc 3.25 0.00 0.00; Sc 0.00 -3.25 0.00; Sc 0.00 3.27 0.00; Sc -3.27 0.00 0.00"}}, "on the Al site": {"solution energy, eV": {"against pure Al": {"r²SCAN": 0.3, "PBEsol": 0.13, "RPBE": 0.31, "optB86b-vdW": 0.23}, "Sc-rich": {"r²SCAN": -0.68, "PBEsol": -0.8, "RPBE": -0.55, "optB86b-vdW": -0.72}, "Al-rich": {"r²SCAN": 0.3, "PBEsol": 0.13, "RPBE": 0.31, "optB86b-vdW": 0.23}}, "agreement": "r²SCAN, PBEsol, RPBE and optB86b-vdW put its value against pure Al from 0.13 to 0.31 eV, a spread of 60% of r²SCAN's value.", "in r²SCAN": {"guest's nearest atoms' distances, Å": {"Sc": [2.95, 2.95, 2.95, 2.95, 2.95, 2.95, 2.95, 2.95], "Al": [3.46, 3.46, 3.46, 3.46, 3.46, 3.46]}, "guest's Bader charge, e": -1.8, "guest's Bader volume, Å³": 32.5, "guest's moment, μB": 0.0, "relaxation volume, Å³": 7.9, "those distances in the perfect crystal, Å": {"Sc": [2.92, 2.92, 2.92, 2.92, 2.92, 2.92, 2.92, 2.92], "Al": [3.37, 3.37, 3.37, 3.37, 3.37, 3.37]}, "guest's distance from the site, Å": 0.0, "largest move of a host atom, Å": 0.09, "strain energy of the fixed cell, eV": 0.01, "atoms around the guest (x y z from it, Å)": "Sc 1.70 -1.70 -1.70; Sc -1.70 -1.70 1.70; Sc -1.70 1.70 1.70; Sc 1.70 -1.70 1.70; Sc -1.70 -1.70 -1.70; Sc -1.70 1.70 -1.70; Sc 1.70 1.70 -1.70; Sc 1.70 1.70 1.70; Al 0.00 -3.46 0.00; Al -3.46 0.00 0.00; Al 3.46 0.00 0.00; Al 0.00 3.46 0.00; Al 0.00 0.00 3.46; Al 0.00 0.00 -3.46"}}}, "compared": {"Sc-rich": {"lowest of these sites": {"r²SCAN": "Al site", "PBEsol": "Al site", "RPBE": "Al site", "optB86b-vdW": "Al site"}, "each route's highest saddle over the guest on its lowest site, eV": {"by Sc vacancies": {"r²SCAN": 4.5, "PBEsol": 4.45, "RPBE": 3.86, "optB86b-vdW": 4.23}, "by Al vacancies": {"PBEsol": 2.79, "RPBE": 2.42, "optB86b-vdW": 2.59}}, "lowest of these routes": {"r²SCAN": "by Al vacancies", "PBEsol": "by Al vacancies", "RPBE": "by Al vacancies", "optB86b-vdW": "by Al vacancies"}}, "Al-rich": {"lowest of these sites": {"r²SCAN": "Al site", "PBEsol": "Al site", "RPBE": "Al site", "optB86b-vdW": "Al site"}, "each route's highest saddle over the guest on its lowest site, or in a pair with a vacancy where that lies lower, eV": {"by Sc vacancies": {"r²SCAN": 1.55, "PBEsol": 1.65, "RPBE": 1.27, "optB86b-vdW": 1.39}, "by Al vacancies": {"PBEsol": 3.73, "RPBE": 3.29, "optB86b-vdW": 3.57}}, "such a pair's depth under the lowest site, with its vacancy paid for and with no clusters, eV": {"on Sc sites": {"r²SCAN": -0.05, "PBEsol": -0.13, "RPBE": 0.0, "optB86b-vdW": 0.02}}, "lowest of these routes": {"r²SCAN": "by Sc vacancies", "PBEsol": "by Sc vacancies", "RPBE": "by Sc vacancies", "optB86b-vdW": "by Sc vacancies"}}}, "notes_on_the_results": {"doubts": ["In r²SCAN the guest and a vacancy on the Sc sites still attract by 0.42 eV when 5.84 Å apart. If that comes from the cell's size, that site's solution, binding and activation energies are off by up to as much.", "The route by Sc vacancies has doubts, which its own record lists.", "The route by Al vacancies has doubts, which its own record lists."]}, "run_times": ["r²SCAN relaxation of the perfect supercell, in our DFT code (108 atoms): 83 s on 16 vCPUs (AMD EPYC).", "r²SCAN single points at the full cutoff, on the fine mesh with a search for lower electronic states, and on the coarse mesh, in our DFT code, 3 runs (108 atoms): 26 to 34 s each on one H100.", "single points in PBEsol, RPBE, optB86b-vdW, in our DFT code, 3 runs (108 atoms): 10 to 13 s each on one H100.", "relaxations of a reference crystal or molecule in each functional, in our DFT code, 8 runs (1 to 6 atoms): 5 to 56 s each on 8 vCPUs (AMD EPYC, Intel Xeon).", "a search for single sites' forms with the learned potential PET-OMat-S 1.0, which only proposes structures, 2 runs (108 atoms): 45 to 67 s each on 4 vCPUs (AMD EPYC).", "r²SCAN relaxations of one site, in our DFT code, 2 runs (108 atoms): 97 to 119 s each on 8 vCPUs (AMD EPYC 9755)."]}